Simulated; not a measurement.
{"material": "amorphous Si₈₉Ti₁₁ oxide", "nominal_atomic_percent": {"O": 66.67, "Si": 29.67, "Ti": 3.67}, "how_its_cells_were_made": "The learned potential PET-MAD-S 1.6 cooled 6 melts of about 100 atoms (starting temperature 4400 to 4500 K) at 96 to 99 K/ps, with its pressure corrected to DFT's, to 45% of their starting temperature, and then to 300 K in a few ps. VASP, in r²SCAN+rVV10 without spin, then relaxed each glass's atoms and volume at 0 K. Springs kept the hot anions from pairing. So fast a quench leaves more disorder than a real glass has, and the composition may really crystallise or unmix.", "cell": "Number 4 of 6. One cell's values scatter about the glass's.", "atoms_in_the_cell": {"O": 68, "Si": 30, "Ti": 4}, "structure": {"method": "A learned potential's quench, last relaxed in r²SCAN+rVV10 by our DFT code.", "cubic_cell_side_angstrom": 11.427, "positions_angstrom": {"O": [[0.59, 5.31, 3.78], [10.68, 10.89, 0.01], [9.42, 3.96, 10.57], [6.53, 10.91, 1.17], [2.75, 8.31, 6.92], [0.61, 6.81, 7.85], [5.3, 11.16, 5.15], [6.0, 3.77, 6.72], [10.56, 5.91, 5.83], [4.88, 9.63, 7.37], [0.22, 2.09, 11.04], [10.62, 4.63, 8.25], [2.79, 11.08, 7.27], [4.59, 2.21, 5.07], [4.48, 7.7, 2.45], [0.44, 9.28, 7.46], [7.28, 5.98, 6.3], [9.26, 6.39, 9.68], [2.81, 0.86, 9.9], [6.49, 6.79, 3.91], [0.83, 9.88, 2.8], [6.72, 9.17, 3.01], [8.83, 9.69, 1.48], [8.65, 7.83, 5.18], [8.91, 1.28, 10.22], [4.99, 8.64, 4.9], [2.02, 3.25, 4.53], [10.85, 7.56, 3.39], [7.12, 7.92, 9.65], [0.32, 1.13, 3.69], [8.56, 2.78, 3.29], [4.93, 1.33, 0.15], [3.17, 8.76, 0.42], [2.82, 9.38, 9.24], [4.75, 10.41, 10.53], [0.7, 3.3, 2.08], [7.13, 9.61, 6.25], [8.06, 4.43, 8.29], [5.31, 1.15, 2.8], [1.33, 4.71, 6.65], [8.55, 5.35, 3.96], [3.28, 6.14, 0.59], [5.86, 5.82, 8.53], [6.33, 3.96, 4.04], [0.33, 0.0, 6.03], [9.41, 8.92, 10.36], [6.2, 6.07, 11.2], [9.63, 10.1, 6.42], [8.87, 8.15, 7.8], [4.94, 1.06, 8.8], [10.86, 0.04, 8.52], [6.73, 3.59, 10.65], [1.8, 7.53, 2.25], [7.32, 1.91, 1.14], [2.53, 2.5, 7.11], [8.01, 0.07, 3.29], [7.43, 4.57, 1.63], [2.46, 3.52, 0.22], [4.62, 7.72, 9.94], [0.06, 2.56, 6.0], [2.89, 4.61, 2.61], [0.98, 7.57, 5.34], [7.12, 1.8, 5.23], [3.07, 0.27, 3.88], [11.07, 8.44, 0.94], [9.54, 1.12, 5.1], [4.9, 4.13, 1.04], [1.88, 1.07, 1.37]], "Si": [[0.42, 8.37, 2.36], [1.3, 2.49, 0.77], [6.0, 2.98, 5.3], [1.5, 4.1, 3.26], [5.94, 6.84, 9.79], [6.3, 4.61, 0.43], [1.18, 7.98, 6.89], [7.56, 10.31, 2.26], [4.4, 0.54, 10.28], [0.01, 5.48, 7.16], [9.34, 4.85, 9.22], [4.55, 0.82, 4.2], [5.99, 1.0, 1.33], [3.87, 9.05, 10.42], [11.12, 1.22, 5.18], [3.2, 7.52, 1.46], [3.36, 4.59, 1.07], [5.57, 9.77, 5.91], [1.54, 3.23, 6.08], [6.78, 4.98, 7.47], [7.71, 4.17, 3.2], [3.3, 9.59, 7.71], [8.7, 7.86, 9.38], [8.28, 1.42, 4.17], [11.4, 6.57, 4.56], [5.63, 8.09, 3.52], [7.78, 6.49, 4.85], [9.97, 9.46, 0.34], [8.56, 8.91, 6.41], [10.99, 10.58, 7.16]], "Ti": [[1.56, 0.13, 2.88], [3.22, 1.17, 8.13], [10.64, 0.77, 10.21], [8.21, 2.68, 11.13]]}}, "density": {"method": "The volume that VASP's r²SCAN+rVV10 gave after the learned potential's quench.", "known_error": "It was 4% from the measured density (root mean square) in 45 oxide glasses and dense films.", "g_per_cm3": 2.36}, "thermal_conductivity": {"method": "Calculated by the harmonic theory of Allen and Feldman, in r²SCAN+rVV10 without spin, by our plane-wave PAW DFT code. That relaxed the cell's atoms again at its volume, to 0.003 eV/Å, and found its force constants by perturbation theory, at 500 eV and Γ. They were interpolated to 4×4×4 wavevectors, with the long-ranged forces of the Born charges. A mode's diffusivity sums its couplings to the others by the heat flux, and we gave that sum's delta function a Gaussian's standard deviation of 1.4 meV, which is four spacings of the lower half of the modes. The modes have Bose–Einstein statistics, and the structure is frozen at every temperature. Anharmonicity, the long free paths of sound waves, any electrons' heat and a film's interfaces are left out.", "known_error": "It usually reads low, and it failed its check on films. For about 55 bulk oxide glasses at room temperature, it gave a median 0.8 of the measured value, and 0.65 to 1.1 for eight in ten. About a quarter of those were measured as diffusivities, which we multiplied by our own heat capacities. For 19 oxide and nitride films the median was 0.8 too, but that range was 0.5 to 1.6, and it predicted the changes between one laboratory's films no better than assuming none. In–Zn and In–Ga–Zn oxides read 0.45 to 0.75, and no oxide of Hf or Zr could be checked. Other temperatures are nearly unchecked, and the cold values can be much lower still, as Si₃N₄'s was at 100 K.", "at_300_k_w_per_m_k": 0.956, "along_x_y_and_z_at_300_k_w_per_m_k": [0.812, 1.04, 1.02], "by_temperature_w_per_m_k": {"100 K": 0.485, "150 K": 0.668, "200 K": 0.795, "250 K": 0.887, "300 K": 0.956, "400 K": 1.05, "500 K": 1.11, "600 K": 1.15}}, "dielectric_response": {"method": "Perturbation theory in r²SCAN+rVV10 by our DFT code, on a shifted 2×2×2 mesh, with the ions' part from the harmonic modes at Γ. One soft mode can dominate that part in a cell.", "known_error": "These weren't themselves checked against measurements. In 356 oxide cells both constants were a median 2% above those of a method in VASP, whose static constant erred by about 25% against measured oxides. That one was 1.6 to 1.8 times too high for five of nine films with much La or Zr, and only 0.4 to 0.6 of the four highest measured constants, those of Nb₂O₅, SrTa₂O₆, LaLuO₃ and a bismuth borate.", "electronic_dielectric_constant": 2.36, "static_dielectric_constant": 4.47, "mean_born_charges_e": {"O": -1.69, "Si": 3.34, "Ti": 3.71}}, "run_times": ["r²SCAN+rVV10 relaxation, perturbation theory with a field and Allen–Feldman sums in our DFT code (102 atoms): 484 s on 16 vCPUs (AMD EPYC)."]}